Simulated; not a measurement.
{"film": "amorphous In–Ga–Zn oxide (In:Ga:Zn = 3:1:1)", "defect": "one added H", "method": "Plane-wave PAW DFT in VASP 6.6.1, with the potentials In_d, Ga_d_GW, Zn, O and H, at 450 eV, in a periodic amorphous cell of about 72 metal atoms, made self-consistent at the one k-point (¼, ¼, ¼). Each run begins with a rough one in PBEsol, which in a charged cell gives a BRMIX warning, as it starts from neutral atoms. Every run is a single point at a structure that r²SCAN relaxed in our DFT code, in a cell that a learned potential had quenched. A defect's structure is a minimum from a search about one site. It needn't be the lowest there, nor its charge the stable one. The cell has one defect for about 100 O, and a uniform background cancels any charge. Its O are matched to the perfect film's by the least movement, which also names any vacant site, and a distance from the defect is from the nearest of that site and its H. r²SCAN and LAK are meta-GGAs, and HSE06 is a screened hybrid. A shift is a core electron's binding energy, as XPS sees it, less its element's mean in the perfect cell. An initial-state shift has no hole, and is that of the depth of r²SCAN's 1s level, for the metals too. A shift with the hole comes from the cost in total energy of taking an electron from one atom's O 1s, In 3d, Ga 2p or Zn 2p shell and out of the cell, while the valence electrons relax, without spin, and the atoms and the other core electrons are held. That cost less the 1s level's depth is set against its mean over eight O, or two atoms of that metal, drawn at random from the perfect cell, and the difference is added to the initial-state shift. A defect's cell is aligned with the perfect one on the levels of the half of the atoms that lie furthest from the defect. The atoms described are any hydroxyl's O, the nearest metal to any H on metal and, where electrons are trapped, the nearby metal or pair of metals whose spheres gain most s electrons in r²SCAN. Beside an H, those must also match the metals that hold the electrons in our DFT code. If that leaves no O or no metal, the most changed one is added, which is that within 4 Å whose 1s level the defect moves most, up or down. In, Ga and Zn count as bonded to O within 2.65, 2.35 and 2.5 Å, and to H within 2.45, 2.2 and 2.25, and H to O within 1.3.", "film's_making": "The film is modelled by 8 cubic, periodic and stoichiometric cells of 168 atoms, with no surface and no hydrogen of their own. A learned potential cooled each from a melt, at 10 K/ps from 1,900 to 700 K, at no pressure. r²SCAN relaxed the cells to zero pressure, though a cube keeps a shear stress of about 1 GPa, and aged them: it put a vacancy (neutral, and +2) or a proton at each O, or a hydride beside each metal atom, relaxed, undid that and relaxed again, and kept any form that was over 0.04 eV lower with no O–O or metal–metal bond. A wider search can still find lower ones. A sputtered or ALD film isn't made so, and its structure may differ.", "known_errors": "An initial-state shift can have the wrong sign beside a defect: in our first 450 or so defects, r²SCAN's hole added 0.4 to 1.0 eV at a hydroxyl, and took 0.3 to 1.0 eV from a metal with trapped electrons, 0.2 ± 0.1 from a hydride's metal and 0.1 ± 0.2 from an O beside a vacancy. Beside a charged defect that was alone, with no free carriers, the shifts would be roughly 0.2 eV higher for each positive charge and lower for each negative one, which can be 100% of them, and that isn't added. The few drawn atoms leave the zero of the shifts with a hole unsure by about 0.04 eV, or 8% of a shift of 0.5 eV. In five defects' cells, a cutoff of 600 eV or four k-points moved r²SCAN's shifts by at most 0.01 eV, or 2% of their mean size. Between gases, such shifts were within about 5% of those of PySCF with all electrons, though each metal had only two or three gases. No larger cell was tried, and no second code has repeated a film.", "lab_check": "Against hydroxyls' measured O 1s shifts in eight crystalline hydroxides and oxyhydroxides, r²SCAN's were 14% (0.16 eV) off on average, mostly too small, which passes our bar of 25%. LAK's and HSE06's were 12% off. In amorphous InGaZnO₄, ZnGa₂O₄ and ZnAl₂O₄, seven separations of O 1s from a metal's line, less the same in that metal's own oxide, were 92% (0.23 eV) off in r²SCAN, which misses that bar, though the sources themselves scatter by 0.1 to 0.3 eV. The shifts of metal–metal bonds in GaSe and InSe had the right sign and were 33% too small, but are too few for a test. No shift at a vacancy or a hydride was checked.", "series": "XPS shifts: added H atoms in amorphous In–Ga–Zn oxide (In:Ga:Zn = 3:1:1)", "cell": {"name": "cell 6, site 84", "atoms_with_no_defect": "In42 Ga14 Zn14 O98", "side_Å": 13.04, "film's_density_g/cm³": 6.27}, "charge": "+1", "hydrogen_is": "a hydroxyl", "atoms_within_4_Å_of_the_defect_or_described_below,_by_their_numbers_in_this_cell,_xyz_in_Å": "H 168: 0.00 0.00 0.00; O 106: 0.06 0.39 0.91; O 116: -0.39 -0.82 -1.58; In 36: -2.08 0.73 0.93; Zn 59: 1.57 -0.47 -1.96; In 24: 1.90 -1.02 1.38; O 157: 2.55 0.15 -0.38; O 101: 0.75 -2.45 0.49; O 84: -1.89 1.69 -0.92; In 33: 2.09 1.92 0.80; Ga 55: -0.08 -2.68 -1.25; In 15: -1.97 0.11 -2.68; O 132: 0.88 3.28 -0.19; In 16: -0.21 2.92 -1.81; O 142: -1.74 -3.25 -0.11; O 76: -1.80 1.04 3.07; O 74: 2.86 0.66 2.27; O 153: 1.74 -2.40 -2.32; O 166: -0.42 1.61 -3.42; O 75: 1.26 -1.12 3.41; O 102: -3.74 -0.54 0.77; In 3: -0.70 -0.62 3.89", "atoms": [{"line": "O 1s of atom 106", "is": "a hydroxyl's O", "neighbours_(and_how_many_O_each_metal_has)": "In at 2.17 Å (5 O), In at 2.37 Å (6 O), In at 2.55 Å (6 O); H at 0.993 Å", "from_the_defect_Å": 0.99, "in_the_perfect_film": "In at 2.14 Å (5 O), In at 2.32 Å (6 O), In at 2.34 Å (6 O), In at 2.41 Å (6 O)", "moved_from_there_Å": 0.71, "initial-state_shift_in_r²SCAN_eV": 0.74, "of_which_the_change_from_the_perfect_film_eV": 0.86, "shift_with_the_hole_eV": {"r²SCAN": 1.24, "LAK": 1.41, "HSE06": 1.25}}, {"line": "In 3d of atom 33", "is": "the most changed metal within 4 Å", "neighbours": "O at 2.07, 2.09, 2.10, 2.18, 2.20 and 2.55 Å; nearest metal In at 3.01 Å", "from_the_defect_Å": 2.95, "in_the_perfect_film": "O at 2.10, 2.12, 2.12, 2.15, 2.17 and 2.34 Å; nearest metal In at 2.91 Å", "moved_from_there_Å": 0.08, "initial-state_shift_in_r²SCAN_eV": -0.15, "of_which_the_change_from_the_perfect_film_eV": 0.29, "shift_with_the_hole_eV": {"r²SCAN": -0.13, "LAK": -0.14, "HSE06": -0.13}}], "other_atoms_within_4_Å": {"columns": "the atom (and its neighbours), its distance from the defect in Å, its initial-state shift in r²SCAN, and the change in that from the perfect film, in eV", "rows": ["O 116 (InGaZn) 1.82 -0.10 0.17", "In 36 (5 O) 2.39 0.46 0.01", "Zn 59 (4 O) 2.56 0.13 0.06", "In 24 (6 O) 2.56 -0.04 0.15", "O 157 (In3Zn) 2.59 -0.10 0.05", "O 101 (InGa2) 2.61 -0.06 -0.08", "O 84 (In4) 2.70 0.23 -0.01", "Ga 55 (5 O) 2.96 0.14 0.04", "In 15 (6 O) 3.33 -0.03 0.03", "O 132 (In3, was In3Ga) 3.40 0.12 -0.03", "In 16 (5 O) 3.44 0.29 -0.03", "O 142 (InGa2) 3.69 -0.33 0.02", "O 76 (In3Ga) 3.71 0.76 0.48", "O 74 (In3Zn) 3.72 -0.02 0.21", "O 153 (In2GaZn) 3.76 -0.11 0.04", "O 166 (In3Ga) 3.80 0.64 0.01", "O 75 (In2Zn2) 3.81 0.21 0.14", "O 102 (In2Ga) 3.86 0.11 0.08", "In 3 (5 O) 4.00 0.24 0.20"]}, "initial-state_shifts_in_r²SCAN_of_the_cell's_97_O_other_than_a_hydroxyl's": {"mean_change_from_the_perfect_film_of_the_12_within_4_Å_eV": 0.09, "greatest_eV": {"here": 0.83, "at_the_same_sites_in_the_perfect_film": 0.77}, "number_over_+0.8_eV": {"here": 1, "at_the_same_sites_in_the_perfect_film": 0}}, "rough_addition_to_the_shifts_beside_the_defect_if_it_were_alone,_with_no_background_or_free_carriers,_as_a_point_charge_in_the_film's_calculated_static_permittivity_eV": 0.18, "mean_seconds_for_one_hole_on_16_vCPUs,_with_the_last_two_starting_from_r²SCAN's_orbitals": {"the start in PBEsol": 250, "r²SCAN": 364, "LAK": 496, "HSE06": 2789}, "run_times": ["r²SCAN ground state, with core levels and field gradients, in VASP, 2 runs (168 to 169 atoms): 887 to 889 s each on 16 vCPUs (AMD EPYC, Intel Xeon).", "single points with a core hole in r²SCAN, then LAK, then HSE06, in VASP, 2 runs (169 atoms): 3,826 to 3,976 s each on 16 vCPUs (AMD EPYC).", "LAK ground state, with core levels and field gradients, in VASP (169 atoms): 919 s on 16 vCPUs (AMD EPYC).", "HSE06 ground state, with core levels and field gradients, in VASP (169 atoms): 2,423 s on 16 vCPUs (Intel Xeon)."]}